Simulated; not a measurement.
{"formula": "Cs2CaZn2O4", "space_group": "C2/m", "property": "refractive index and optical absorption", "method": {"name": "r²SCAN by independent particles, moved to HSE06's gap, without excitons, local fields, phonons or spin–orbit coupling", "program": "dft", "known_error": "In our tests on 54 crystals with direct gaps over 1.2 eV, it missed the refractive index measured below the gap by 3% on average, while Abbe numbers were about a quarter too high, and absorption near the edge was often only half the measured."}, "notes": ["The onsets share the error of HSE06's gap. In our tests on 31 oxides and halides of Zn, Cd, Ga, In, Ge, Sn or Sb, HSE06's gap was nearly always narrower than the measured one, by 0.55 eV on average.", "The remaining notes are on the crystal's structure and ground state.", "The gap in r²SCAN is typically 20 to 30% too narrow, by our tests."], "values": {"refractive_index_at_long_wavelengths": 1.87, "electronic_permittivity": 3.49, "refractive_index_at_589_nm": 1.91, "refractive_index_at_589_nm_by_polarisation": {"nearly perpendicular to the ab plane": 1.88, "along b": 1.92, "at 6° from a": 1.92}, "birefringence_at_long_wavelengths": 0.038, "birefringence_at_589_nm": 0.04, "abbe_number": 29, "onset_of_direct_absorption_at_1_per_μm_eV": 3.86, "onset_above_band_gap_eV": 0.06, "onset_of_direct_absorption_at_10_per_μm_eV": 4.94, "direct_absorption_at_589_nm_per_μm": 0, "efficiency_of_an_ideal_solar_cell_0.5_μm_thick_by_direct_absorption_percent": 0.2}, "structure": {"cell": {"a": 13.616, "b": 3.559, "c": 6.827, "beta": 107.58}, "sites": [["Cs", "4i", 0.1309, 0, 0.53], ["Ca", "2a", 0, 0, 0], ["Zn", "4i", 0.3292, 0, 0.027], ["O", "4i", 0.2001, 0, 0.1232], ["O", "4i", 0.468, 0, 0.2029]], "relaxed_in": "r²SCAN", "starting_structure": "a calculated one from the Alexandria database"}, "ground_state": {"method": "r²SCAN", "program": "dft", "energy_above_hull_meV_per_atom": 32, "magnetic_order": "none"}, "notes_on_the_results": {"notes": ["Every transition is moved up by 1.01 eV, which makes the least direct gap 3.79 eV, as in HSE06. That is also its band gap.", "The transition across r²SCAN's least direct gap, at Γ, is allowed: its Kane energy 2|p|²/m is 1.05 eV, as a mean over polarisations. Another strong transition lies only 0.05 eV higher, and isn't counted.", "Some polarisation reaches 1 per μm at 3.81 eV, and at 4.04 eV all of them do, a spread of 0.23 eV. The first polarisation lies at 7° from c and the last at 8° from a, 88° apart.", "Up to 11 eV, the mean ε₂, smoothed by 0.1 eV, has peaks of 2.8 at 6.8 eV and 3.1 at 8.8 eV."]}, "run_times": {"this_property": ["HSE06 single point with band energies (9 atoms, 80 k-points, bands at 3 k-points): 16 s on 16 vCPUs (Intel Xeon).", "r²SCAN single point with independent-particle optics (9 atoms, 108 k-points, 76 bands, k·p interpolation between the k-points): 47 s on 4 vCPUs (Intel Xeon).", "r²SCAN single point with independent-particle optics (9 atoms, 108 k-points, 1 k-point for the optics, 21 empty bands): 21 s on 4 vCPUs (Intel Xeon).", "Together these used 8.8 vCPU-minutes."]}}